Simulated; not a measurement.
{"formula": "LiBiF4", "space_group": "I4_1/a", "property": "spin–orbit splittings at the band edges", "method": {"name": "r²SCAN with spin–orbit coupling", "program": "dft", "known_error": "In our tests on 11 semiconductors with no atom heavier than tellurium, r²SCAN's split-off energies were typically 5% under the measured ones (in Carrier and Wei, arXiv:cond-mat/0403409), while its gaps are usually too narrow, and its spin splittings have had only one test against measurement (Sakano et al., arXiv:1205.3005)."}, "notes": ["The bands, and so the gap, were made self-consistent with spin–orbit coupling, with no atom moved.", "The crystal has an inversion, which with time reversal keeps every level twofold, so no band's spins are split.", "Coordinates of k are in the reciprocal axes of the conventional cell.", "The remaining notes are on the crystal's structure and ground state.", "Without spin–orbit coupling, the gap in r²SCAN of a compound of Pb, Bi or Po can be far wider than the real one, as it is in PbTe and Bi₂Te₃.", "With spin–orbit coupling a gap in r²SCAN is usually too narrow, so it needn't be nearer the real one than the gap without."], "caution": "The crystal's structure or ground state is in some doubt; see the notes after the results.", "structure": {"origin_choice": 2, "cell": {"a": 5.264, "c": 11.239}, "sites": [["Li", "4a", 0, 0.25, 0.125], ["Bi", "4b", 0, 0.25, 0.625], ["F", "16f", 0.158, 0.0243, 0.795]], "relaxed_in": "r²SCAN", "starting_structure": "a measured one from the Crystallography Open Database"}, "values": {"r²SCAN_gap_without_the_coupling_eV": 5.4, "r²SCAN_gap_with_the_coupling_eV": 4.55, "valence_top_at": "Γ", "conduction_bottom_at": "near k = (0.53, 0.03, 0.02)", "valence_spin_splitting_meV": 0, "valence_spin_splitting_coefficient_α_eV_Å": 0, "conduction_spin_splitting_meV": 0, "conduction_spin_splitting_coefficient_α_eV_Å": 0}, "ground_state": {"method": "r²SCAN", "program": "dft", "energy_above_hull_meV_per_atom": 0, "magnetic_order": "none"}, "notes_on_the_results": {"notes": ["Without the coupling, neither edge is a threefold level that lies clear of the other bands, so no split-off energy is given.", "The remaining notes are on the crystal's structure and ground state.", "Learned potentials relaxed some other structures of this formula and put them higher, and DFT didn't calculate them, so one may still be lower."]}, "run_times": {"this_property": ["r²SCAN+SOC single point with band energies (12 atoms, 75 k-points, with a search for the band edges over many further k-points): 12 s on 16 vCPUs (AMD EPYC)."]}}